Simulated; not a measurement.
{"title": "Si₃H₈(g) → SiH(SiH₃)₂* + H*, at the two atoms of one dimer (bare Ge and bare Sn) on otherwise H-covered Ge(001)-2×1", "sort": "dissociative adsorption", "process": "epitaxy on Ge from the vapour, or its doping, pretreatment or contamination", "equation": "Si₃H₈(g) → SiH(SiH₃)₂* + H*", "surface": "H-covered Ge(001)-2×1: rows of dimers, eight to a cell. Each dangling bond bears H, except at the reacting site. The site is the two atoms of one dimer (Ge and Sn), which are bare. What it costs to uncover a site isn't counted. In the equation, * marks a group on the surface.", "molecules": ["trisilane"], "series": [{"series": "dissociative adsorption, as the site's atoms change (reaction: Si₃H₈(g) → SiH(SiH₃)₂* + H*; crystal: Ge; face: (001)-2×1; cover of the other sites: H; site: the two atoms of one dimer)", "what_changes": "the site's atoms", "here": "at the two atoms of one dimer (bare Ge and bare Sn)"}, {"series": "dissociative adsorption, as the reaction changes (crystal: Ge; face: (001)-2×1; cover of the other sites: H; at the two atoms of one dimer (bare Ge and bare Sn))", "what_changes": "the reaction", "here": "Si₃H₈(g) → SiH(SiH₃)₂* + H*"}, {"series": "dissociative adsorption, as the cover of the other sites changes (reaction: Si₃H₈(g) → SiH(SiH₃)₂* + H*; crystal: Ge; face: (001)-2×1; at the two atoms of one dimer (bare Ge and bare Sn))", "what_changes": "the cover of the other sites", "here": "H"}], "method": {"slab": "The slab has 7 atomic layers, and was built at the bulk's r²SCAN+rVV10 lattice constants. Its lowest two layers are held, as is the underside's ending of H. The top's reconstruction and cover were chosen, and weren't tested against others. For this record DFT relaxed all but the 64 held atoms of the slab's 158 (SnGe₁₁₁H₄₆), in a periodic cell of 16.00 by 16.00 Å at 90° (2.56 nm²) that is 27.5 Å high.", "dft": "Plane-wave PAW DFT in our DFT code, with a cutoff of 510 eV (around which the plane waves fade out), the single k-point (0.25, 0.25), Gaussian smearing of 0.02 eV and a dipole correction. Each gas is one molecule in a box, at the same cutoff. Structures were converged on r²SCAN+rVV10's own forces, to 0.03 eV/Å unless a doubt says otherwise, by our optimiser, in which a learned potential only chooses the next point. Each energy is then a single point with a search for lower electronic states, magnetic ones included. The values in HSE06-D3(BJ), rev-vdW-DF2 and RPBE are such single points on r²SCAN+rVV10's structures, and not those methods' own minima or saddles. RPBE has no dispersion term, so can put a state that dispersion binds, as it does a large adsorbed molecule, far too high.", "search": "Paths were searched with the potential PET-MAD (PET-MAD-S 1.6, learned from r²SCAN without spin), with D3(BJ) added. From 2 choices of reacting atoms it relaxed 112 poses with the bonds half made, tried to climb from 16 of them to saddles, and drove the bonds from 10 other starts, and found 7 paths, repeats included. The choices were of these sorts: SiH(SiH₃)₂ goes to the Ge atom and H to the Sn atom; SiH(SiH₃)₂ goes to the Sn atom and H to the Ge atom. 2 of the lowest paths were then tried in DFT. The record gives one that runs downhill from the gas if there is one, and otherwise the lowest, preferring those without side reactions. Each saddle has a negative curvature in DFT, and was followed down on both sides. A lower path, or another reaction altogether, may exist. Any barrier between the gas and the path's start wasn't searched for in DFT.", "clusters": "A value “on a cluster” is the slab's in HSE06-D3(BJ), plus the named method's less HSE06-D3(BJ)'s on H20Ge8Si3Sn, which is cut from each structure around the reacting atoms, with H on its 12 cut bonds. A gas is its own cluster. Those runs are our DFT code's, all-electron and scalar-relativistic, with the functionals in x2c-TZVPPall with added diffuse functions, and with no counterpoise correction. Whatever the cluster leaves out, such as most of a molecule's binding by dispersion, stays the hybrid's. As a test of the cut, the change from r²SCAN+rVV10 to HSE06-D3(BJ) in the barrier differs by 0.05 eV between cluster and slab, or 7% of that value.", "zero_point_terms": "They are harmonic, from the vibrations of 17 atoms at and around the reacting bonds, with all the others held. Each is for r²SCAN+rVV10's own states, and needn't suit a method whose value is between others.", "warnings": "The optimiser's points go through the program's interface for dynamics, which can warn of a trajectory's energy whenever the search jumps to an unrelated structure. A real change of electronic state at a given structure shows against its single point, and is then listed as a doubt."}, "known_errors": ["This sort of step missed our check against measurements. Against 3 measured activation energies of hydrides' and HCl's sticking on Si(001) and Ge(001), with zero-point terms added and the lowest of our mechanisms for each, r²SCAN+rVV10 was off by 0.33 eV on average (98% of their mean size), and too low in each. On the same structures the error was 0.26 eV (77%) in HSE06-D3(BJ), 0.21 eV (62%) in rev-vdW-DF2, 0.19 eV (57%) in RPBE. An apparent activation energy of sticking is only a rough measure of the saddle's energy from the gas.", "In 94 random steps of this kind, a second search with two to four times the tries found a path more than 0.1 eV lower, or one with no barrier, in 6, where barriers averaged 1.0 eV. Six slower ones hadn't ended, and neither search can find a mechanism that wasn't among its routes.", "On our structures, mostly of non-metals, VASP's single points repeated 133 of r²SCAN+rVV10's barriers to 0.008 eV on average (1% of their mean size), and 159 reaction energies to 0.012 eV (1%). A finer k-mesh moved such values by under 0.01 eV on average (under 1%), and by 0.17 eV at most.", "Energies are electronic ones, extrapolated to no smearing, with no zero-point, thermal or entropy terms and no spin–orbit coupling. They hold for this slab and coverage, and the slab's size wasn't varied for this case."], "doubts": ["Some of these results are doubtful; see the notes after them."], "reacting_bonds": {"site_and_mechanism": "SiH(SiH₃)₂ goes to the Ge atom and H to the Sn atom", "bonds_to_form": ["Si159–Ge11", "H168–Sn12"], "bonds_to_break": ["Si159–H168"]}, "outcome": "One saddle was found on the path.", "values": [{"quantity": "barrier"}, {"quantity": "saddle's energy from the gas"}, {"quantity": "reverse barrier"}, {"quantity": "largest rise"}, {"quantity": "adsorption energy", "definition": "The energy of the adsorbed complex less that of the reactants apart. It's negative where the gas binds, before it reacts. Only places near the reacting sites were searched.", "eV": {"r²SCAN+rVV10": -0.61, "HSE06-D3(BJ)": -0.86, "rev-vdW-DF2": -0.56, "RPBE": 0.42, "ωB97M-V on a cluster": -0.77}, "agreement": "The slab's 3 methods with dispersion agree on the sign, and span 0.30 eV, or 49% of r²SCAN+rVV10's value. RPBE, without dispersion, has the opposite sign to r²SCAN+rVV10.", "zero_point_term_to_add_eV": {"r²SCAN+rVV10": 0.01}}, {"quantity": "reaction energy", "definition": "The energy of the path's end less that of the reactants apart. It's negative where the step releases energy. The product is the minimum in which this path ends, and may not be the lowest.", "eV": {"r²SCAN+rVV10": -1.67, "HSE06-D3(BJ)": -1.95, "rev-vdW-DF2": -1.26, "RPBE": -0.28, "ωB97M-V on a cluster": -1.91}, "agreement": "The slab's 3 methods with dispersion agree on the sign, and span 0.69 eV, or 41% of r²SCAN+rVV10's value. RPBE, without dispersion, has the same sign as r²SCAN+rVV10.", "zero_point_term_to_add_eV": {"r²SCAN+rVV10": 0.02}}, {"quantity": "reaction energy to the lowest product found", "definition": "The same equation's energy, to the lowest product of a separate search over sites and conformers, which a learned potential proposed and DFT relaxed. No path to that product was calculated. This case's series take this value. Its route or site, before it relaxed: SiH(SiH₃)₂ goes to the Sn atom and H to the Ge atom. In it Ge11 is bonded to H168, Ge23, Ge27 and Sn12; Sn12 is bonded to Si159, Ge24, Ge28 and Ge11; Si159 is bonded to H169, Si164, Si160 and Sn12; H168 is bonded to Ge11.", "eV": {"r²SCAN+rVV10": -1.77, "HSE06-D3(BJ)": -2.03, "rev-vdW-DF2": -1.36, "RPBE": -0.47}, "agreement": "The slab's 3 methods with dispersion agree on the sign, and span 0.67 eV, or 38% of r²SCAN+rVV10's value. RPBE, without dispersion, has the same sign as r²SCAN+rVV10."}], "notes": ["HSE06-D3(BJ)'s values, and those on a cluster that build on them, are less sure, since the program warned of the adsorbed complex (dispersion reference change)."], "states": {"about": "All of these are r²SCAN+rVV10's, unless a key names another method. An atom's number is its place in the cell, and a bonded neighbour is any atom within about 1.3 times the sum of the covalent radii, which at a saddle can be a mere contact. Energies count from the surface before the step, with any arriving gas far away. An imaginary wavenumber is from DFT's curvature along a direction that the optimiser's model gave, so its size is a lower limit. Stiff vibrations are the harmonic ones above 1300 cm⁻¹, of the atoms around the reacting bonds alone. Bader's charges are left out where their basins were doubtful, and on a slab with covalent bonds between like atoms, where their signs can mislead. Löwdin's are on another scale, and are too positive by the electrons that their orbitals miss, as their mean shows. A slab's gap and edges are those of the whole thin slab at its k-points, surface states and underside included, so they aren't the material's own. Those points omit Γ, so they can overstate even the slab's gap, and serve only to compare states. Where a molecule has no bound empty level, its LUMO is a state of its box. The dipole is the whole cell's, and is positive where its positive end is on top.", "in_order": [{"state": "the surface before the step", "is": "a minimum", "bonded_neighbours_Å": {"Ge11": "Ge23 2.43, Ge27 2.43, Sn12 2.73", "Sn12": "Ge28 2.71, Ge24 2.71, Ge11 2.73"}, "loewdin_charges_e": {"Ge11": 0.16, "Sn12": 0.08, "mean of all atoms": 0.03}, "gap_eV": {"r²SCAN+rVV10": 1.05, "HSE06-D3(BJ)": 1.43}, "band_edges_from_the_vacuum_eV": {"r²SCAN+rVV10": {"highest_filled": -5.06, "lowest_empty": -4.02}, "HSE06-D3(BJ)": {"highest_filled": -5.22, "lowest_empty": -3.79}}, "dipole_e_Å": 0.17}, {"state": "the arriving gas", "is": "a molecule of Si₃H₈", "lengths_Å": {"Si159–H168": 1.49}, "stiff_vibrations_per_cm": [2191, 2198, 2209, 2213, 2217, 2218, 2220, 2222], "bonded_neighbours_Å": {"Si159": "H169 1.49, H168 1.49, Si160 2.34, Si164 2.34", "H168": "Si159 1.49"}, "loewdin_charges_e": {"Si159": 0.24, "H168": -0.06, "mean of all atoms": 0.05}, "homo_lumo_gap_eV": {"r²SCAN+rVV10": 6.35, "HSE06-D3(BJ)": 6.88}}, {"state": "the adsorbed complex", "is": "a minimum off the path, the lowest that was found with the gas whole, which may lie at another site", "energy_eV": -0.61, "lengths_Å": {"Si159–H168": 1.54, "H168–Ge11": 1.93, "Si159–Ge11": 3.45}, "stiff_vibrations_per_cm": [1890, 2204, 2209, 2212, 2225, 2227, 2229, 2230], "bonded_neighbours_Å": {"Ge11": "H168 1.93, Ge23 2.45, Ge27 2.45, Sn12 2.76", "Si159": "H169 1.49, H168 1.54, Si164 2.34, Si160 2.34", "H168": "Si159 1.54, Ge11 1.93"}, "loewdin_charges_e": {"Ge11": 0.14, "Si159": 0.3, "H168": -0.09, "mean of all atoms": 0.03}, "gap_eV": {"r²SCAN+rVV10": 1.29, "HSE06-D3(BJ)": 1.69}, "dipole_e_Å": 0.47, "other_bonds_since_the_reactants": "Ge11–H168 formed"}, {"state": "the path's start", "is": "a minimum", "energy_eV": -0.52, "lengths_Å": {"Si159–Ge11": 4.22, "H168–Sn12": 3.5, "Si159–H168": 1.48}}, {"state": "the saddle", "is": "a saddle", "energy_eV": 0.16, "lengths_Å": {"Si159–Ge11": 2.73, "H168–Sn12": 2.26, "Si159–H168": 1.6}, "angles_deg": {"H168–Si159–Ge11": 63, "Si159–H168–Sn12": 152}, "imaginary_wavenumber_per_cm": 155, "stiff_vibrations_per_cm": [2174, 2179, 2205, 2208, 2216, 2219, 2220], "bonded_neighbours_Å": {"Ge11": "Ge27 2.45, Ge23 2.46, Si159 2.73, Sn12 2.73", "Sn12": "Ge24 2.66, Ge28 2.66, Ge11 2.73", "Si159": "H169 1.49, H168 1.60, Si164 2.35, Si160 2.36, Ge11 2.73", "H168": "Si159 1.60"}, "loewdin_charges_e": {"Ge11": 0.02, "Sn12": 0.12, "Si159": 0.14, "H168": -0.03, "mean of all atoms": 0.03}, "gap_eV": {"r²SCAN+rVV10": 0.97, "HSE06-D3(BJ)": 1.25}, "dipole_e_Å": 0.28}, {"state": "the path's end", "is": "a minimum", "energy_eV": -1.67, "lengths_Å": {"Si159–Ge11": 2.4, "H168–Sn12": 1.72, "Si159–H168": 4.38}, "stiff_vibrations_per_cm": [1846, 2175, 2193, 2197, 2204, 2209, 2215, 2216], "bonded_neighbours_Å": {"Ge11": "Si159 2.40, Ge23 2.46, Ge27 2.46, Sn12 2.68", "Sn12": "H168 1.72, Ge28 2.61, Ge24 2.61, Ge11 2.68", "Si159": "H169 1.49, Si160 2.35, Si164 2.35, Ge11 2.40", "H168": "Sn12 1.72"}, "loewdin_charges_e": {"Ge11": -0.08, "Sn12": 0.34, "Si159": 0.12, "H168": -0.08, "mean of all atoms": 0.03}, "gap_eV": {"r²SCAN+rVV10": 1.77, "HSE06-D3(BJ)": 2.16}, "dipole_e_Å": 0.22}]}, "structures": {"about": "Positions in Å of the reacting groups and the atoms that hold them, with the vacuum along +z. The slab is periodic in its plane, so two bonded atoms may be printed a cell apart. The minima and saddles are r²SCAN+rVV10's.", "the path's start": "Ge11 8.93 8.01 15.13; Sn12 11.55 8.01 16.02; Ge23 8.10 5.97 14.05; Ge24 11.90 6.07 14.16; Ge27 8.09 10.04 14.04; Ge28 11.90 9.93 14.15; Si159 8.80 6.08 18.87; Si160 7.13 7.18 17.67; H161 7.77 8.19 16.71; H162 6.27 6.31 16.84; H163 6.29 8.04 18.55; Si164 7.82 4.31 20.05; H165 8.86 3.54 20.78; H166 6.86 4.86 21.03; H167 7.10 3.40 19.13; H168 9.87 5.62 17.95; H169 9.37 7.07 19.82", "the saddle": "Ge11 8.83 8.01 15.28; Sn12 11.52 8.00 15.79; Ge23 8.08 6.00 14.10; Ge24 11.96 6.00 14.09; Ge27 8.08 10.02 14.09; Ge28 11.96 10.00 14.09; Si159 8.48 7.99 17.99; Si160 6.23 7.83 17.31; H161 5.90 8.97 16.42; H162 5.97 6.54 16.63; H163 5.40 7.91 18.55; Si164 8.74 6.19 19.47; H165 9.47 6.64 20.68; H166 7.43 5.61 19.88; H167 9.53 5.14 18.79; H168 9.99 7.90 17.44; H169 8.52 9.32 18.66", "the path's end": "Ge11 8.60 8.00 15.45; Sn12 11.27 8.00 15.54; Ge23 8.11 6.01 14.09; Ge24 11.92 5.93 14.07; Ge27 8.11 9.99 14.10; Ge28 11.91 10.06 14.08; Si159 7.52 7.95 17.60; Si160 6.20 9.87 17.89; H161 5.82 10.41 16.56; H162 4.95 9.53 18.62; H163 6.92 10.92 18.65; Si164 6.16 6.05 17.79; H165 4.91 6.38 18.51; H166 5.81 5.58 16.42; H167 6.85 4.95 18.51; H168 11.88 7.99 17.16; H169 8.56 7.92 18.67"}, "notes_on_the_results": {"doubts": ["Another proposed path, which might be lower, came to nothing in DFT. It reacted in another way first."]}, "run_times": ["relaxations with the learned potential PET-MAD and D3(BJ) (158 atoms): 48 s on 8 vCPUs (AMD EPYC).", "r²SCAN+rVV10 relaxation in our DFT code, with the learned potential PET-MAD choosing the steps, 9 runs (158 to 169 atoms): 99 to 843 s each on 16 vCPUs (AMD EPYC, Intel Xeon).", "r²SCAN+rVV10 single point in our DFT code, with a search for lower electronic states, 12 runs (158 to 169 atoms): 179 to 872 s each on 16 vCPUs (AMD EPYC, AMD EPYC 9755, Intel Xeon).", "search for the step's paths with the learned potential PET-MAD and D3(BJ) (169 atoms): 2,758 s on 16 vCPUs (Intel Xeon).", "r²SCAN+rVV10 relaxation of a molecule in our DFT code, with the learned potential PET-MAD choosing the steps (11 atoms): 22 s on 8 vCPUs (AMD EPYC).", "r²SCAN+rVV10 single point of a molecule in our DFT code, with a search for lower electronic states (11 atoms): 31 s on 8 vCPUs (AMD EPYC).", "r²SCAN+rVV10 search for saddles and their ends in our DFT code, with the learned potential PET-MAD choosing the steps (169 atoms): 4,179 s on 16 vCPUs (AMD EPYC).", "search for the lowest product with the learned potential PET-MAD and D3(BJ) (169 atoms): 384 s on 16 vCPUs (Intel Xeon).", "rev-vdW-DF2 single point in our DFT code, with a search for lower electronic states, 2 runs (158 to 169 atoms): 173 to 657 s each on 16 vCPUs (AMD EPYC, Intel Xeon).", "RPBE single point in our DFT code, with a search for lower electronic states, 2 runs (158 to 169 atoms): 166 to 321 s each on 16 vCPUs (AMD EPYC, Intel Xeon).", "HSE06-D3(BJ) single point in our DFT code, with a search for lower electronic states, 2 runs (158 to 169 atoms): 40 to 42 s each on one H100.", "ωB97M-V single point in our DFT code, with a search for lower electronic states (169 atoms): 125 s on one H100.", "rev-vdW-DF2 single point of a molecule in our DFT code, with a search for lower electronic states (11 atoms): 13 s on 8 vCPUs (AMD EPYC).", "RPBE single point of a molecule in our DFT code, with a search for lower electronic states (11 atoms): 8 s on 8 vCPUs (AMD EPYC).", "HSE06-D3(BJ) single point of a molecule in our DFT code, with a search for lower electronic states (11 atoms): 28 s on 8 vCPUs (AMD EPYC).", "rev-vdW-DF2 single points on 3 structures in our DFT code, with a search for lower electronic states (169 atoms): 2,364 s on 16 vCPUs (Intel Xeon).", "RPBE single points on 3 structures in our DFT code, with a search for lower electronic states (169 atoms): 710 s on 16 vCPUs (AMD EPYC).", "HSE06-D3(BJ) single points on 3 structures in our DFT code, with a search for lower electronic states (169 atoms): 140 s on one H100.", "r²SCAN+rVV10 force constants by finite differences in our DFT code, 4 runs (158 to 169 atoms): 1,089 to 11,223 s each on 16 vCPUs (AMD EPYC, Intel Xeon).", "r²SCAN+rVV10 force constants by finite differences in our DFT code (11 atoms): 328 s on 8 vCPUs (AMD EPYC).", "single points of a molecule or a capped cluster in HSE06-D3(BJ), ωB97M-V, r²SCAN+rVV10, in a triple-zeta basis, in our DFT code, 2 runs (11 to 21 atoms): 5 to 44 s each on 8 vCPUs (AMD EPYC, AMD EPYC 9755).", "single points of a molecule or a capped cluster in HSE06-D3(BJ), ωB97M-V, r²SCAN+rVV10, in a triple-zeta basis, in our DFT code, 3 runs (32 atoms): 72 to 135 s each on 16 vCPUs (Intel Xeon)."]}